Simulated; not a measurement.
{"material": "amorphous SiO₂/largely crystalline HfO₂ with an oxide layer of Pr", "family": "dipole layers between amorphous silica and largely crystalline hafnia", "design": {"dopant": "Pr", "codopant": null, "share": 50}, "added_cations_1e14_per_cm2": {"Pr": 7.26}, "method": "Learned potentials made this structure. NEP89 quenched the two films, and PET-MAD relaxed them, and then, with every mass set to 25 u, melted the middle of the stack at 5000 K, held it at 3200 K for 4.5 ps, cooled it to 1400 K in 9 ps and then to 100 K, and relaxed it. r²SCAN in our DFT code at 500 eV (PAW, Γ point, dipole correction) then relaxed it for up to 12 steps, towards 0.12 eV/Å. Atoms tagged 0 stayed where the potentials put them, and those tagged 2 moved as one body. The undoped stacks' and crystalline oxides' values were calculated beforehand in our DFT code, with the same PAW files. A threshold shift is the vacuum step of a blank, which is the same stack with a layer of HfO₂, less this stack's. The learned potential is poor for open 4f shells, so it melted La in place of Pr, and only the DFT relaxation tells the two apart. There Pr is trivalent, with its 4f electrons held in the core, so their levels are left out of the gap.", "check_against_measurements": "This method missed its check: for six elements, differences between mean shifts were 0.32 V off, where 0.25 was allowed and predicting no change gives 0.44. That supports a large change's direction, and not its size. The other quantities are unchecked. No measured shift was compared for Pr.", "limits": "There is no silicon channel, gate metal or fixed charge, and the layer was put at the interface by hand. The potentials have no explicit long-range electrostatics. PET-MAD's energies favour large dipoles more than r²SCAN's do, so it probably exaggerates differences between layers. The slab's free faces can set its gap. The melt's height is fixed by an assumed volume for each oxide, which the added thickness mostly repeats.", "note": "This is one small glass. Its step scatters from glass to glass by 0.6 to 1.2 V, depending on the layer, so only the mean of many is a prediction. A state's shares are as our DFT code divides it among the atoms, and another division would give other shares.", "caution": "Some of these results are doubtful; see the notes after them.", "zero_of_the_shifts": "The blank only adds HfO₂ to HfO₂, which should shift nothing, yet its vacuum step lies 0.26 ± 0.05 V from that of the stack with no layer, for an unknown cause. So the zero of these shifts is unsure by about that much, and those from the blank were mostly more negative than the measured ones.", "threshold_shift_of_all_cells_V": {"mean": -0.682, "standard_error": 0.071, "cells": 128, "mean_from_the_stack_with_no_layer": -0.417}, "r2SCAN": {"vacuum_step_hafnia_less_silica_eV": -1.192, "slab_gap_eV": 3.879, "highest_filled_state_shares": {"O": 0.95, "Si": 0.02, "Hf": 0.01, "Pr": 0.02}, "lowest_empty_state_shares": {"O": 0.42, "Si": 0.0, "Hf": 0.31, "Pr": 0.27}, "threshold_shift_V": 0.458, "largest_force_left_eV_per_angstrom": 0.761, "dopants": {"Pr": {"effective_coordination_number": 6.16, "oxygen_bond_angstrom": 2.468, "share_of_its_oxygens_on_Si": 0.38, "share_of_its_oxygens_on_Hf": 0.7}}, "Si_O_Si_bridges": 41, "oxygens_on_one_Si": 14, "O_O_bonds": 0}, "structure_from_the_learned_potentials": {"cell_angstrom": [10.5, 10.5, 30.0], "elements": "O O Si O O O O O O O Si O O O Si Si O O Si Si O O Si Si O O Si O Si Si O Si Si Si Si Si O Si Si O Si O Si O O O O O Si O O O O O O Si O O O O O O O Si O O Si O O O O O O Hf Hf Hf O O O Hf O O O O O Hf O O O Hf Hf Hf O O O Hf O O O O O Hf O O O O O O O Hf O O O O Hf O Hf O O Hf Hf O O O Hf O O O O O Hf O Hf Hf Hf Hf O Hf O O O Hf O Hf O Pr Pr Pr Pr O O Pr O O Pr O O Pr O O Pr O O O", "tags": "10100010110100101111011010000011100011111111101011110000100000100001011122112221211122111112122221211212212122121111121221112222222111121112222111111111111111111111", "positions_angstrom": [[8.779, 8.64, 10.44], [10.096, 2.97, 6.424], [1.369, 10.02, 11.652], [10.276, 7.886, 8.547], [8.275, 9.634, 7.903], [0.673, 5.413, 7.665], [8.415, 4.964, 10.598], [6.567, 9.819, 5.758], [1.106, 6.363, 10.151], [3.043, 10.214, 11.858], [7.968, 6.648, 6.772], [8.18, 8.174, 12.844], [10.433, 0.871, 7.968], [6.603, 4.826, 8.765], [7.723, 9.142, 11.619], [10.237, 1.318, 6.413], [5.742, 4.45, 14.15], [1.433, 2.977, 13.432], [0.128, 2.197, 12.964], [2.366, 5.732, 11.032], [8.426, 7.992, 5.917], [3.398, 2.311, 11.456], [6.827, 4.09, 13.011], [3.906, 7.888, 8.323], [3.715, 6.54, 11.296], [9.047, 0.356, 5.789], [1.273, 0.52, 8.799], [5.052, 3.951, 6.943], [8.095, 9.594, 6.291], [8.754, 8.41, 8.855], [6.086, 4.266, 11.509], [5.113, 7.772, 11.099], [3.063, 2.797, 9.948], [2.573, 0.771, 6.259], [4.541, 2.48, 7.394], [5.128, 10.182, 6.424], [0.998, 8.606, 12.324], [2.171, 8.702, 16.647], [7.126, 1.528, 11.675], [8.021, 0.208, 11.938], [6.772, 5.191, 10.341], [6.26, 9.041, 11.009], [4.082, 0.97, 12.099], [2.703, 4.353, 10.199], [1.697, 5.66, 12.53], [2.347, 10.496, 7.695], [7.232, 2.517, 12.962], [4.578, 6.407, 8.174], [9.031, 3.419, 10.344], [9.993, 3.084, 11.625], [6.275, 6.657, 10.672], [7.81, 2.327, 10.39], [7.896, 7.128, 8.342], [5.435, 1.147, 7.106], [3.135, 2.264, 6.598], [9.962, 4.317, 7.386], [9.739, 1.965, 14.293], [4.354, 2.448, 9.0], [2.32, 7.533, 8.084], [6.473, 6.124, 6.415], [8.878, 5.3, 6.662], [1.109, 0.936, 5.578], [4.221, 8.399, 9.818], [0.96, 6.769, 8.559], [9.624, 3.639, 8.833], [4.681, 8.892, 7.309], [5.628, 5.337, 7.566], [1.801, 1.957, 9.397], [3.78, 10.468, 5.5], [0.578, 0.76, 12.299], [5.579, 1.048, 11.485], [1.096, 10.014, 10.033], [5.79, 5.661, 22.49], [7.044, 2.159, 24.071], [9.433, 2.331, 16.311], [3.877, 1.488, 19.182], [8.513, 5.663, 22.676], [5.79, 2.159, 22.489], [5.752, 0.41, 24.446], [5.183, 7.402, 17.171], [5.751, 7.416, 24.445], [6.665, 5.926, 16.775], [9.87, 2.118, 18.406], [8.488, 9.154, 18.312], [0.498, 3.911, 24.438], [9.629, 7.411, 22.964], [1.981, 1.008, 19.865], [9.867, 7.498, 20.819], [6.989, 4.384, 19.579], [3.882, 0.996, 15.692], [6.785, 10.373, 17.267], [7.047, 9.158, 24.071], [3.465, 0.536, 17.611], [3.265, 2.162, 22.685], [5.793, 9.156, 22.488], [9.627, 3.911, 22.963], [0.498, 0.41, 24.438], [10.261, 4.129, 16.231], [8.514, 9.16, 22.677], [3.652, 3.36, 18.487], [3.22, 8.02, 17.688], [4.377, 7.414, 22.976], [8.934, 6.78, 15.43], [8.194, 7.409, 24.494], [2.939, 3.911, 24.498], [4.411, 7.483, 20.842], [5.751, 3.913, 24.446], [1.399, 3.961, 19.945], [8.192, 3.911, 24.49], [1.789, 9.16, 24.071], [9.552, 3.789, 20.855], [0.497, 7.411, 24.438], [5.518, 9.092, 18.417], [5.962, 1.556, 18.624], [3.136, 4.934, 19.599], [8.521, 0.442, 16.425], [0.382, 2.126, 20.1], [0.54, 5.655, 22.482], [7.18, 10.366, 20.489], [1.791, 5.659, 24.07], [7.046, 5.661, 24.071], [1.8, 6.524, 19.795], [4.318, 0.14, 20.742], [4.47, 4.296, 20.879], [9.628, 0.412, 22.965], [3.262, 9.164, 22.685], [2.938, 0.412, 24.5], [3.263, 5.663, 22.684], [0.537, 2.159, 22.483], [8.194, 0.41, 24.493], [4.378, 0.412, 22.977], [9.719, 0.418, 20.774], [6.02, 5.837, 20.372], [8.708, 9.102, 20.214], [5.625, 9.11, 20.394], [4.379, 3.914, 22.974], [3.681, 2.977, 15.742], [8.797, 5.32, 16.78], [7.108, 7.593, 20.38], [0.539, 9.156, 22.483], [8.51, 2.16, 22.677], [1.791, 2.161, 24.07], [2.937, 7.411, 24.499], [0.008, 5.594, 20.183], [5.773, 1.009, 15.993], [6.632, 6.944, 14.352], [9.824, 6.52, 12.338], [2.901, 7.84, 13.703], [2.12, 8.863, 19.843], [9.581, 5.907, 18.485], [6.562, 8.676, 16.151], [3.381, 3.824, 13.66], [4.065, 1.305, 13.657], [8.018, 5.183, 13.198], [5.588, 3.764, 17.013], [7.825, 3.422, 16.613], [5.018, 7.919, 12.772], [9.627, 8.799, 16.303], [4.398, 6.919, 15.41], [2.913, 9.652, 15.484], [7.514, 2.273, 20.264], [4.774, 5.923, 18.675], [1.296, 7.773, 15.634], [1.065, 9.308, 17.716]]}, "structure_after_r2SCAN": {"cell_angstrom": [10.5, 10.5, 30.0], "elements": "O O Si O O O O O O O Si O O O Si Si O O Si Si O O Si Si O O Si O Si Si O Si Si Si Si Si O Si Si O Si O Si O O O O O Si O O O O O O Si O O O O O O O Si O O Si O O O O O O Hf Hf Hf O O O Hf O O O O O Hf O O O Hf Hf Hf O O O Hf O O O O O Hf O O O O O O O Hf O O O O Hf O Hf O O Hf Hf O O O Hf O O O O O Hf O Hf Hf Hf Hf O Hf O O O Hf O Hf O Pr Pr Pr Pr O O Pr O O Pr O O Pr O O Pr O O O", "tags": "10100010110100101111011010000011100011111111101011110000100000100001011122112221211122111112122221211212212122121111121221112222222111121112222111111111111111111111", "positions_angstrom": [[8.986, 8.784, 10.387], [10.096, 2.97, 6.424], [1.294, 9.944, 11.584], [10.276, 7.886, 8.547], [8.275, 9.634, 7.903], [0.673, 5.413, 7.665], [8.322, 4.855, 10.649], [6.567, 9.819, 5.758], [1.105, 6.324, 10.108], [2.986, 10.146, 11.774], [7.968, 6.648, 6.772], [8.25, 8.257, 12.844], [10.433, 0.871, 7.968], [6.603, 4.826, 8.765], [7.94, 9.186, 11.546], [10.237, 1.318, 6.413], [5.545, 4.381, 14.112], [1.323, 2.858, 13.422], [0.047, 2.082, 12.906], [2.277, 5.705, 11.022], [8.426, 7.992, 5.917], [3.379, 2.202, 11.366], [6.684, 4.081, 12.998], [3.906, 7.888, 8.323], [3.611, 6.511, 11.329], [9.047, 0.356, 5.789], [1.273, 0.52, 8.799], [5.052, 3.951, 6.943], [8.095, 9.594, 6.291], [8.754, 8.41, 8.855], [5.947, 4.271, 11.499], [5.369, 7.99, 10.925], [3.037, 2.776, 9.901], [2.573, 0.771, 6.259], [4.541, 2.48, 7.394], [5.128, 10.182, 6.424], [0.935, 8.53, 12.211], [1.711, 8.746, 15.94], [7.09, 1.498, 11.624], [8.044, 0.239, 11.969], [6.739, 5.158, 10.354], [6.576, 9.068, 10.688], [4.074, 0.864, 11.992], [2.684, 4.297, 10.271], [1.652, 5.573, 12.55], [2.347, 10.496, 7.695], [7.134, 2.514, 12.907], [4.578, 6.407, 8.174], [8.975, 3.38, 10.322], [9.909, 2.947, 11.595], [6.261, 6.636, 10.706], [7.741, 2.276, 10.323], [7.896, 7.128, 8.342], [5.435, 1.147, 7.106], [3.135, 2.264, 6.598], [9.962, 4.317, 7.386], [9.647, 1.77, 14.241], [4.354, 2.448, 9.0], [2.32, 7.533, 8.084], [6.473, 6.124, 6.415], [8.878, 5.3, 6.662], [1.109, 0.936, 5.578], [4.275, 8.429, 9.798], [0.96, 6.769, 8.559], [9.624, 3.639, 8.833], [4.681, 8.892, 7.309], [5.628, 5.337, 7.566], [1.765, 1.975, 9.353], [3.78, 10.468, 5.5], [0.495, 0.649, 12.26], [5.576, 0.915, 11.386], [1.101, 9.982, 9.978], [5.362, 6.084, 22.036], [6.617, 2.582, 23.617], [9.118, 2.676, 16.055], [3.424, 1.952, 18.837], [8.085, 6.086, 22.222], [5.362, 2.582, 22.035], [5.325, 0.833, 23.992], [4.828, 7.66, 16.735], [5.323, 7.838, 23.992], [6.352, 6.212, 16.416], [9.707, 2.551, 17.986], [8.408, 9.268, 17.771], [0.07, 4.334, 23.984], [9.201, 7.834, 22.51], [1.576, 1.319, 19.577], [9.434, 7.851, 20.385], [6.676, 4.828, 19.224], [3.473, 1.097, 15.446], [6.402, 10.585, 17.139], [6.619, 9.58, 23.617], [2.93, 0.776, 17.396], [2.837, 2.585, 22.232], [5.365, 9.579, 22.034], [9.199, 4.334, 22.509], [0.071, 0.833, 23.984], [9.711, 4.561, 15.518], [8.087, 9.583, 22.224], [3.102, 3.776, 17.986], [2.741, 8.081, 17.012], [3.949, 7.837, 22.522], [8.616, 7.189, 15.259], [7.766, 7.832, 24.04], [2.511, 4.334, 24.044], [4.044, 7.884, 20.376], [5.323, 4.336, 23.992], [1.1, 4.339, 19.691], [7.764, 4.334, 24.036], [1.362, 9.583, 23.617], [9.183, 4.177, 20.418], [0.069, 7.834, 23.984], [4.804, 9.338, 18.028], [5.39, 2.206, 18.312], [2.752, 5.352, 19.12], [8.025, 0.923, 16.304], [0.073, 2.531, 19.793], [0.113, 6.078, 22.028], [6.779, 10.684, 19.263], [1.363, 6.082, 23.616], [6.618, 6.084, 23.617], [1.447, 6.936, 19.293], [4.024, 0.594, 20.317], [4.076, 4.712, 20.414], [9.2, 0.835, 22.511], [2.834, 9.586, 22.231], [2.51, 0.834, 24.046], [2.835, 6.086, 22.23], [0.11, 2.582, 22.03], [7.766, 0.832, 24.039], [3.951, 0.835, 22.523], [9.166, 0.883, 20.315], [5.642, 6.234, 19.957], [8.397, 9.423, 19.643], [5.243, 9.495, 19.974], [3.951, 4.336, 22.52], [3.326, 3.065, 15.42], [8.363, 5.649, 16.542], [6.742, 8.038, 19.926], [0.112, 9.579, 22.029], [8.083, 2.583, 22.223], [1.364, 2.583, 23.616], [2.509, 7.834, 24.045], [-0.274, 5.995, 19.853], [5.321, 1.172, 15.928], [6.466, 7.055, 14.057], [9.974, 6.436, 13.4], [2.921, 7.841, 13.236], [2.015, 9.314, 18.929], [9.276, 6.055, 18.173], [6.283, 8.948, 15.91], [3.32, 3.762, 13.23], [4.082, 1.281, 13.513], [7.817, 5.206, 13.282], [5.177, 4.017, 16.597], [7.509, 3.716, 16.561], [5.096, 8.254, 12.506], [9.145, 9.456, 15.584], [4.213, 6.991, 14.984], [2.58, 9.732, 14.951], [7.265, 2.687, 19.688], [4.449, 6.258, 18.237], [0.908, 7.734, 14.949], [0.645, 9.524, 16.901]]}, "notes_on_the_results": {"known_limit": "Where our DFT code holds a lanthanide's 4f shell in the core, it uses pslibrary's PAW files with an added f projector. That projector was set by agreement with VASP, so a repeat in VASP isn't wholly independent. "}, "run_times": ["melt and quench of 2 cells with the learned potential PET-MAD, 64 runs (164 atoms): 1,977 to 4,476 s each on 4 vCPUs (AMD EPYC, Intel Xeon).", "r²SCAN relaxation in our DFT code, 128 runs (164 atoms): 141 to 1,120 s each on 16 vCPUs (AMD EPYC, Intel Xeon).", "HSE06 single point in our DFT code, 4 runs (164 atoms): 504 to 854 s each on 16 vCPUs (AMD EPYC, Intel Xeon)."]}